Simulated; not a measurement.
{"film": "amorphous In–Ga–Zn oxide (In:Ga:Zn = 1:3:6)", "defect": "an oxygen vacancy", "method": "Plane-wave PAW DFT in VASP 6.6.1, with the potentials In_d, Ga_d_GW, Zn, O and H, at 450 eV, in a periodic amorphous cell of about 72 metal atoms, made self-consistent at the one k-point (¼, ¼, ¼). Each run begins with a rough one in PBEsol, which in a charged cell gives a BRMIX warning, as it starts from neutral atoms. Every run is a single point at a structure that r²SCAN relaxed in our DFT code, in a cell that a learned potential had quenched. A defect's structure is a minimum from a search about one site. It needn't be the lowest there, nor its charge the stable one. The cell has one defect for about 100 O, and a uniform background cancels any charge. Its O are matched to the perfect film's by the least movement, which also names any vacant site, and a distance from the defect is from the nearest of that site and its H. r²SCAN and LAK are meta-GGAs, and HSE06 is a screened hybrid. A shift is a core electron's binding energy, as XPS sees it, less its element's mean in the perfect cell. An initial-state shift has no hole, and is that of the depth of r²SCAN's 1s level, for the metals too. A shift with the hole comes from the cost in total energy of taking an electron from one atom's O 1s, In 3d, Ga 2p or Zn 2p shell and out of the cell, while the valence electrons relax, without spin, and the atoms and the other core electrons are held. That cost less the 1s level's depth is set against its mean over eight O, or two atoms of that metal, drawn at random from the perfect cell, and the difference is added to the initial-state shift. A defect's cell is aligned with the perfect one on the levels of the half of the atoms that lie furthest from the defect. The atoms described are any hydroxyl's O, the nearest metal to any H on metal and, where electrons are trapped, the nearby metal or pair of metals whose spheres gain most s electrons in r²SCAN. Beside an H, those must also match the metals that hold the electrons in our DFT code. If that leaves no O or no metal, the most changed one is added, which is that within 4 Å whose 1s level the defect moves most, up or down. In, Ga and Zn count as bonded to O within 2.65, 2.35 and 2.5 Å, and to H within 2.45, 2.2 and 2.25, and H to O within 1.3.", "film's_making": "The film is modelled by 8 cubic, periodic and stoichiometric cells of 154 atoms, with no surface and no hydrogen of their own. A learned potential cooled each from a melt, at 10 K/ps from 1,900 to 700 K, at no pressure. r²SCAN relaxed the cells to zero pressure, though a cube keeps a shear stress of about 1 GPa, and aged them: it put a vacancy (neutral, and +2) or a proton at each O, or a hydride beside each metal atom, relaxed, undid that and relaxed again, and kept any form that was over 0.04 eV lower with no O–O or metal–metal bond. A wider search can still find lower ones. A sputtered or ALD film isn't made so, and its structure may differ.", "known_errors": "An initial-state shift can have the wrong sign beside a defect: in our first 450 or so defects, r²SCAN's hole added 0.4 to 1.0 eV at a hydroxyl, and took 0.3 to 1.0 eV from a metal with trapped electrons, 0.2 ± 0.1 from a hydride's metal and 0.1 ± 0.2 from an O beside a vacancy. Beside a charged defect that was alone, with no free carriers, the shifts would be roughly 0.2 eV higher for each positive charge and lower for each negative one, which can be 100% of them, and that isn't added. The few drawn atoms leave the zero of the shifts with a hole unsure by about 0.04 eV, or 8% of a shift of 0.5 eV. In five defects' cells, a cutoff of 600 eV or four k-points moved r²SCAN's shifts by at most 0.01 eV, or 2% of their mean size. Between gases, such shifts were within about 5% of those of PySCF with all electrons, though each metal had only two or three gases. No larger cell was tried, and no second code has repeated a film.", "lab_check": "Against hydroxyls' measured O 1s shifts in eight crystalline hydroxides and oxyhydroxides, r²SCAN's were 14% (0.16 eV) off on average, mostly too small, which passes our bar of 25%. LAK's and HSE06's were 12% off. In amorphous InGaZnO₄, ZnGa₂O₄ and ZnAl₂O₄, seven separations of O 1s from a metal's line, less the same in that metal's own oxide, were 92% (0.23 eV) off in r²SCAN, which misses that bar, though the sources themselves scatter by 0.1 to 0.3 eV. The shifts of metal–metal bonds in GaSe and InSe had the right sign and were 33% too small, but are too few for a test. No shift at a vacancy or a hydride was checked.", "series": "XPS shifts: oxygen vacancies in amorphous In–Ga–Zn oxide (In:Ga:Zn = 1:3:6)", "cell": {"name": "cell 7, site 151", "atoms_with_no_defect": "In7 Ga21 Zn42 O84", "side_Å": 12.59, "film's_density_g/cm³": 5.44}, "charge": "+2", "metals_about_the_vacant_site_in_the_perfect_film": "InZn3", "atoms_within_4_Å_of_the_defect_or_described_below,_by_their_numbers_in_this_cell,_xyz_in_Å": "the vacant site: 0.00 0.00 0.00; O 78: -1.51 -0.68 -0.19; Zn 40: -0.50 -0.02 -1.92; Zn 46: -1.12 -0.21 1.65; In 4: 1.86 -1.02 1.21; Zn 37: 1.40 1.93 -0.63; O 131: 1.31 0.72 -2.11; O 129: 2.18 1.05 0.97; O 144: -0.37 2.61 -0.67; O 151: 0.49 -0.12 2.80; Zn 51: 0.37 -2.70 -0.86; O 88: 0.49 -2.61 1.10; O 98: 2.31 -1.67 -0.79; O 82: -0.29 -1.86 -2.40; O 70: -2.35 1.42 1.34; Zn 50: -2.99 0.66 -0.42; Ga 25: -1.32 2.93 0.92; O 141: -2.27 0.76 -2.35; Zn 49: -2.43 -2.33 -0.49; Zn 32: 1.30 1.77 2.65; Ga 17: 2.51 -0.67 -2.34; O 120: -1.86 -1.65 2.76; O 84: -0.13 3.03 2.25", "about_this_form": ["A wider search in r²SCAN has since found a lower form at this site and charge."], "atoms": [{"line": "O 1s of atom 120", "is": "the most changed O within 4 Å", "neighbours_(and_how_many_O_each_metal_has)": "Zn at 1.87 Å (4 O), Zn at 1.97 Å (4 O), Zn at 2.03 Å (4 O), In at 2.23 Å (5 O)", "from_the_defect_Å": 3.72, "in_the_perfect_film": "Zn at 1.87 Å (4 O), Zn at 1.91 Å (4 O), Zn at 1.92 Å (4 O)", "moved_from_there_Å": 0.57, "initial-state_shift_in_r²SCAN_eV": 0.3, "of_which_the_change_from_the_perfect_film_eV": 0.78, "shift_with_the_hole_eV": {"r²SCAN": 0.09, "LAK": 0.07, "HSE06": 0.1}}, {"line": "Zn 2p of atom 37", "is": "the most changed metal within 4 Å", "neighbours": "O at 1.90, 1.91, 1.98 and 2.06 Å; nearest metal Ga at 2.87 Å", "from_the_defect_Å": 2.47, "in_the_perfect_film": "O at 1.90, 1.94, 2.07, 2.08 and 2.32 Å; nearest metal Ga at 2.94 Å", "moved_from_there_Å": 0.43, "initial-state_shift_in_r²SCAN_eV": 0.32, "of_which_the_change_from_the_perfect_film_eV": 0.6, "shift_with_the_hole_eV": {"r²SCAN": 0.29, "LAK": 0.29, "HSE06": 0.3}}], "other_atoms_within_4_Å": {"columns": "the atom (and its neighbours), its distance from the defect in Å, its initial-state shift in r²SCAN, and the change in that from the perfect film, in eV", "rows": ["O 78 (Zn4, was Zn5) 1.67 0.09 0.25", "Zn 40 (4 O) 1.98 -0.06 -0.07", "Zn 46 (4 O) 2.00 0.34 0.34", "In 4 (5 O) 2.45 0.41 0.38", "O 131 (GaZn2, was InGaZn) 2.59 -0.09 0.27", "O 129 (InGaZn2) 2.60 0.71 0.30", "O 144 (InGaZn) 2.72 0.37 0.25", "O 151 (InZn3) 2.84 0.16 0.01", "Zn 51 (4 O) 2.86 0.22 -0.02", "O 88 (In2Zn, was In3Zn) 2.87 -0.06 0.10", "O 98 (InGaZn2, was InGaZn) 2.96 0.17 0.44", "O 82 (Zn3) 3.06 -0.66 -0.06", "O 70 (GaZn3) 3.06 0.49 0.13", "Zn 50 (4 O, was 5 O) 3.09 0.32 0.12", "Ga 25 (4 O) 3.34 -0.31 0.04", "O 141 (GaZn3) 3.35 0.61 0.51", "Zn 49 (3 O) 3.41 0.56 -0.11", "Zn 32 (5 O, was 4 O) 3.44 -0.03 -0.12", "Ga 17 (4 O) 3.50 -0.10 0.08", "O 84 (Ga2Zn) 3.78 -0.37 -0.19"]}, "initial-state_shifts_in_r²SCAN_of_the_cell's_83_O": {"mean_change_from_the_perfect_film_of_the_12_within_4_Å_eV": 0.23, "greatest_eV": {"here": 0.95, "at_the_same_sites_in_the_perfect_film": 0.74}, "number_over_+0.8_eV": {"here": 3, "at_the_same_sites_in_the_perfect_film": 0}}, "rough_addition_to_the_shifts_beside_the_defect_if_it_were_alone,_with_no_background_or_free_carriers,_as_a_point_charge_in_the_film's_calculated_static_permittivity_eV": 0.46, "mean_seconds_for_one_hole_on_16_vCPUs,_with_the_last_two_starting_from_r²SCAN's_orbitals": {"the start in PBEsol": 186, "r²SCAN": 290, "LAK": 359, "HSE06": 2184}, "run_times": ["r²SCAN ground state, with core levels and field gradients, in VASP, 2 runs (153 to 154 atoms): 452 to 504 s each on 16 vCPUs (AMD EPYC, Intel Xeon).", "single points with a core hole in r²SCAN, then LAK, then HSE06, in VASP, 2 runs (153 atoms): 2,171 to 3,868 s each on 16 vCPUs (AMD EPYC, Intel Xeon).", "LAK ground state, with core levels and field gradients, in VASP (153 atoms): 526 s on 16 vCPUs (AMD EPYC).", "HSE06 ground state, with core levels and field gradients, in VASP (153 atoms): 3,822 s on 16 vCPUs (AMD EPYC)."]}